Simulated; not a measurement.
{"formula": "Cs2PoBr2Cl4", "space_group": "I4/mmm", "property": "orbital make-up of the electronic states", "method": {"name": "r²SCAN+rVV10, with Löwdin's projections of the states", "program": "our DFT code", "known_error": "In our tests on 61 crystals, our DFT code and VASP agreed within 0.05 eV on a centre and 1 point on a share nine times in ten, but another choice of orbitals often changes a share by 10 to 60% of itself, and typically moves a centre by 0.1 eV, or by 0.3 for an early metal's d and 0.7 for a metal's p."}, "notes": ["Our DFT code projects the states on free atoms' orbitals, made orthogonal by Löwdin's method, and our own script averages over energy, so counts and shares are approximate.", "A shell's centre is the mean energy of the middle 80% of its filled states, over all its element's atoms, and its marks are the means around their 10% and 90% points. Its count includes its share of the bonds, so a formally empty shell has one too.", "Energies are from the valence-band top, and states are counted down to −17 eV. A shell may have gaps between its marks, so its centre is a mean and needn't be a level. Weight in a distant band can pull a mark far out, and the centre too.", "The shares of the highest filled and the lowest empty state are means over any states that are degenerate with them. Those within 0.3 eV can differ, since a flatter band nearby can outweigh that state.", "The rest of the states lies in shells that aren't named, such as most elements' outer s, or in no orbital, as between the atoms. Most metals' empty p shells aren't projected on, so their neighbours' counts and shares take in part of that weight.", "The empty d shell of Cs isn't projected on, so the other atoms' shares take in part of that weight.", "These states are calculated without spin–orbit coupling, which would split Br 4p, Cs 5p and Po 6p.", "The remaining notes are on the crystal's structure and ground state.", "Nearly all the compounds of Po from which the hull is built are copies of like elements' compounds, so a missing competing phase is likelier than usual.", "Without spin–orbit coupling, the gap in r²SCAN+rVV10 of a compound of Pb, Bi or Po can be far wider than the real one, as it is in PbTe and Bi₂Te₃.", "With spin–orbit coupling a gap in r²SCAN+rVV10 is usually too narrow, so it needn't be nearer the real one than the gap without."], "structure": {"cell": {"a": 7.568, "c": 10.514}, "sites": [["Cs", "4d", 0, 0.5, 0.25], ["Po", "2a", 0, 0, 0], ["Br", "4e", 0, 0, 0.2624], ["Cl", "8h", 0.244, 0.244, 0]], "relaxed_in": "r²SCAN+rVV10", "starting_structure": "a guess, made by putting other elements into another crystal's structure, with its cell estimated from like compounds, by learned potentials and a fit to DFT's volumes"}, "values": {"filled_shells": {"Cs 5p": {"electrons_per_atom": 6.0, "centre_eV": -6.53, "lower_mark_eV": -6.6, "upper_mark_eV": -6.4}, "Po 6p": {"electrons_per_atom": 2.5, "centre_eV": null, "lower_mark_eV": null, "upper_mark_eV": -3.8}, "Br 4p": {"electrons_per_atom": 5.5, "centre_eV": -1.2, "lower_mark_eV": -3.2, "upper_mark_eV": -0.5}, "Cl 3p": {"electrons_per_atom": 5.5, "centre_eV": -1.77, "lower_mark_eV": -3.7, "upper_mark_eV": -0.8}}, "shares_within_0.3_eV_of_the_valence_band_top_percent": {"Br 4p": 45, "Cl 3p": 43, "the rest": 11}, "shares_within_0.3_eV_of_the_conduction_band_bottom_percent": {"Po 6p": 55, "Br 4p": 20, "Cl 3p": 16, "the rest": 9}, "shares_of_the_highest_filled_state_percent": {"Br 4p": 50, "Cl 3p": 38, "the rest": 12}, "shares_of_the_lowest_empty_state_percent": {"Po 6p": 56, "Br 4p": 17, "Cl 3p": 16, "the rest": 10}}, "ground_state": {"method": "r²SCAN+rVV10", "program": "our DFT code", "energy_above_hull_meV_per_atom": 3, "magnetic_order": "none"}, "notes_on_the_results": {"notes": ["Part of Po 6p lies far down, among the s bands, which pull its lower mark down to −14.0 eV, and can pull its centre too, which comes out at −5.04 eV, so neither is given as a value.", "The highest energy at which Cs 5p holds most of the states is −6.41 eV, and the next band begins 1.90 eV above that."]}, "run_times": {"this_property": ["Our DFT code, r²SCAN+rVV10 single point with density of states (9 atoms, 5×5×5 k-mesh, 11×11×11 k-mesh for the density of states): 19 s on 16 vCPUs (Intel Xeon)."]}}